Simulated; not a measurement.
{"formula": "YCrSeO6", "space_group": "P-31c", "property": "band gap and magnetic moments under pressure", "method": {"name": "r²SCAN+U (U = 1 eV on Cr), from cells of slightly less and more volume with the shape and atoms relaxed, at 0 K", "program": "dft", "known_error": "In our tests of r²SCAN on nine mostly stiff crystals without moments, the gap's dE/d ln V was on average 1.0 eV from the measured one and its dE/dP 7 meV per GPa, though a soft crystal's error per GPa can be many times that, and those tests say nothing of a magnet's slopes."}, "notes": ["The remaining notes are on the crystal's structure and ground state.", "In our tests on oxides, the gap in r²SCAN with a U missed measured ones by 0.5 eV on average, and was about as often too wide as too narrow.", "r²SCAN+U can choose the wrong magnetic order, or give one to a crystal that really has none."], "structure": {"cell": {"a": 4.969, "c": 9.638}, "sites": [["Y", "2b", 0, 0, 0], ["Cr", "2c", "1/3", "2/3", 0.25], ["Se", "2d", "2/3", "1/3", 0.25], ["O", "12i", 0.0249, 0.3788, 0.6437]], "relaxed_in": "r²SCAN+U (U = 1 eV on Cr)", "starting_structure": "a calculated one from the Open Quantum Materials Database"}, "values": {"gap_slope_with_pressure_meV_per_GPa": 12.8, "gap_slope_with_log_volume_eV": -2.13, "least_direct_gap_slope_with_log_volume_eV": -2.21, "log_moment_slope_with_log_volume": 0.12, "hydrostatic_bulk_modulus_GPa": 167}, "ground_state": {"method": "r²SCAN+U", "program": "dft", "energy_above_hull_meV_per_atom": 39, "band_gap_eV": 2.46, "magnetic_order": "antiferromagnetic"}, "notes_on_the_results": {"notes": ["With 2% less and more volume (steps of 0.02 in ln V), and the shape and atoms relaxed, in the same magnetic order, the pressure changes by +3.48 and −3.19 GPa, which is a bulk modulus of 167 GPa. Each 1% of volume changes a by 0.24% and c by 0.52%.", "The r²SCAN+U gap changes by +42 meV when squeezed and by −43 meV when stretched, so dE/d ln V is −2.13 eV and dE/dP is 12.8 meV per GPa.", "The least direct gap changes by +44 meV when squeezed and by −44 meV when stretched, so its dE/d ln V is −2.21 eV and its dE/dP is 13.3 meV per GPa.", "The integral of the spin density's size, which is 0.35 μB per atom, changes by −0.24% when squeezed and by +0.25% when stretched, so d ln m/d ln V is 0.12."]}, "run_times": {"this_property": ["r²SCAN+U relaxation in a fixed cell, 7 runs (36 atoms, 96 k-points, spin-polarised): from 52 s (2 steps) to 2.2 min (5 steps) on 16 vCPUs (AMD EPYC), summing to 10 min.", "r²SCAN+U single point with band energies, 3 runs (36 atoms, 96 k-points, bands at 63 k-points, spin-polarised): 55 to 66 s each on 16 vCPUs (AMD EPYC), summing to 2.9 min.", "Together these used 3.5 vCPU-hours."]}}